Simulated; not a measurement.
{"formula": "Fe3Zn4", "space_group": "P6_3/m", "property": "electric field gradients and quadrupole couplings", "method": {"name": "r²SCAN", "program": "dft", "known_error": "In our tests on 74 crystals, none a known magnet or with a U, 83 quadrupole couplings lay typically 10% from the measured ones, but small ones can be far off, and in four salts with nearly degenerate d orbitals Fe's Mössbauer splittings were mostly 1.6 to 3 times too large."}, "notes": ["The gradients are for atoms at rest. Vzz is the tensor's principal value of largest size. A coupling is the size of eQVzz/h, for the isotope's tabulated quadrupole moment Q (Stone, IAEA, INDC(NDS)-0833, 2021). A site's number counts its element's sites in the structure's order.", "The remaining notes are on the crystal's structure and ground state.", "r²SCAN puts the magnetic metals Cr, Fe and Co too low in energy beside many of their compounds, so one that has been made can seem unstable, most of all where that element is among its competing phases.", "r²SCAN can give a metal moments that are too large, or that the real one lacks, and can choose the wrong order."], "caution": "Some of these results are doubtful; see the notes after them.", "values": {"sites": {"Fe": {"Vzz_1e21_V_per_m2": -2.69, "asymmetry": 0.51}, "Zn1": {"Vzz_1e21_V_per_m2": 2.17, "asymmetry": 0.4, "Vzz_axis": "along c", "isotope": "67Zn", "quadrupole_coupling_size_MHz": 6.4, "highest_NQR_line_MHz": 1.87}, "Zn2": {"Vzz_1e21_V_per_m2": -2.76, "asymmetry": 0.73, "Vzz_axis": "at right angles to c (towards a neighbouring Fe)", "isotope": "67Zn", "quadrupole_coupling_size_MHz": 8.14, "highest_NQR_line_MHz": 2.25}}}, "structure": {"cell": {"a": 7.005, "c": 4.269}, "sites": [["Fe", "6h", 0.0428, 0.2199, 0.25], ["Zn", "2c", "1/3", "2/3", 0.25], ["Zn", "6h", 0.4707, 0.3814, 0.25]], "relaxed_in": "r²SCAN", "starting_structure": "a calculated one from the Open Quantum Materials Database"}, "ground_state": {"method": "r²SCAN", "program": "dft", "energy_above_hull_meV_per_atom": 43, "magnetic_order": "antiferromagnetic"}, "notes_on_the_results": {"notes": ["At Fe, a coarser mesh of k-points may change the gradient by up to a quarter, or by 0.04 × 10²¹ V/m² where it is small.", "The gradients are those of the magnetic state, whose order, uneven filling of the orbitals or slight distortion can give a site a gradient or an asymmetry that the structure's symmetry forbids. Where it makes a site's atoms differ, the largest is given. Vzz runs from −2.76 to −2.21 at Zn2 and from −2.69 to +2.31 at Fe. An NQR line leaves out the hyperfine field of that order, which would split it.", "The remaining notes are on the crystal's structure and ground state.", "Another structure of this formula, one from OQMD in space group P6_3/m too but with its atoms arranged differently, lies 10 meV per atom below the crystal.", "In its magnetic order, a distortion strains the crystal by up to 1.1% and shifts atoms by up to 0.08 Å, which is averaged out in the structure that is given."]}, "run_times": {"this_property": ["r²SCAN single point with electric field gradients, 2 runs (28 atoms, spin-polarised): 77 s (150 k-points) and 2.0 min (270 k-points) on 16 vCPUs (AMD EPYC)."]}}